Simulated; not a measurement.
{"formula": "ZnGaAlSe4", "space_group": "I-4", "property": "refractive index and optical absorption", "method": {"name": "r²SCAN by independent particles, moved to HSE06's gap, without excitons, local fields, phonons or spin–orbit coupling", "program": "dft", "known_error": "In our tests on 54 crystals with direct gaps over 1.2 eV, it missed the refractive index measured below the gap by 3% on average, while Abbe numbers were about a quarter too high, and absorption near the edge was often only half the measured."}, "notes": ["The onsets share the error of HSE06's gap. In our tests on 150 semiconductors to which it gave 1 to 4 eV, HSE06 missed the measured gap by 0.3 eV on average, and was up to about 1 eV too narrow in ionic ones.", "The remaining notes are on the crystal's structure and ground state.", "The gap in r²SCAN is typically 20 to 30% too narrow, by our tests."], "caution": "Some of these results are doubtful; see the notes after them.", "values": {"refractive_index_at_long_wavelengths": 2.47, "electronic_permittivity": 6.11, "refractive_index_at_589_nm": 2.63, "refractive_index_at_589_nm_by_polarisation": {"across c": 2.62, "along c": 2.63}, "birefringence_at_long_wavelengths": 0.0, "birefringence_at_589_nm": 0.003, "abbe_number": 12, "onset_of_direct_absorption_at_1_per_μm_eV": 3.03, "onset_above_band_gap_eV": 0.03, "onset_of_direct_absorption_at_10_per_μm_eV": 3.75, "direct_absorption_at_589_nm_per_μm": 0, "efficiency_of_an_ideal_solar_cell_0.5_μm_thick_by_direct_absorption_percent": 4.2}, "structure": {"cell": {"a": 5.566, "c": 10.94}, "sites": [["Zn", "2a", 0, 0, 0], ["Ga", "2c", 0, 0.5, 0.25], ["Al", "2b", 0, 0, 0.5], ["Se", "8g", 0.2362, 0.2539, 0.6309]], "relaxed_in": "r²SCAN", "starting_structure": "a calculated one from the Open Quantum Materials Database"}, "ground_state": {"method": "r²SCAN", "program": "dft", "energy_above_hull_meV_per_atom": 1, "magnetic_order": "none"}, "notes_on_the_results": {"notes": ["Every transition is moved up by 0.45 eV, which makes the least direct gap 3.00 eV, as in HSE06. That is also its band gap.", "The transition across r²SCAN's least direct gap, at Γ, is allowed: its Kane energy 2|p|²/m is 11.89 eV, as a mean over polarisations. That is summed over the 3 transitions within about 0.03 eV of the lowest.", "The polarisations' onsets lie close together: their spread, from where one reaches 1 per μm to where all do, is 0.02 eV.", "Up to 10 eV, the mean ε₂, smoothed, has peaks of 6.2 at 4.1 eV and 12 at 6.6 eV.", "Sunlight (AM1.5G) offers 1.9 mA/cm² above the band gap of 3.00 eV, of which a film 500 nm thick on a mirror, with no reflection at its front, absorbs 1.7. With only the radiative loss of a perfect absorber with that gap, a film's efficiency would be 4.2%.", "Spin–orbit coupling, which is left out, narrows the least direct gap by 0.14 eV, and may move the onsets by as much."]}, "run_times": {"this_property": ["HSE06 single point with band energies (7 atoms, 4×4×4 k-mesh, bands at 1 k-point): 30 s on 16 vCPUs (AMD EPYC).", "r²SCAN single point with independent-particle optics, 2 runs (7 atoms, 5×5×5 k-mesh): 15 s (1 k-point for the optics, 15 empty bands) and 2.1 min (32 empty bands) on 4 vCPUs (AMD EPYC).", "Together these used 17 vCPU-minutes."]}}